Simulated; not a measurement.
{"formula": "Nb2PdSe2S4", "space_group": "C2/m", "property": "relaxed structure and formation energy", "method": {"name": "r²SCAN+rVV10", "program": "dft", "known_error": "On layered crystals in our tests, it missed measured formation enthalpies by 0.08 eV per atom and volumes by 1.9% on average. Its competing phases and elements may have used any of our builds. Put on one zero, their energies agreed within 0.13 meV per atom in nine of ten, but about one magnetic run in fifty ended in another state."}, "notes": ["A learned potential took the relaxation's first steps, and DFT finished it. No distortion of lower symmetry was looked for, except any that an order of spins or orbitals brings, so the crystal may be unstable against one.", "The hull is built from a list of measured and predicted phases of these elements, in the same method. Most of those were relaxed by a learned potential and then loosely by DFT, which in a few left the potential's cell as it was.", "In our tests the cohesive energies of 22 transition metals missed by 0.4 eV per atom on average, and a compound carries its elements' errors in proportion.", "The states at the Fermi level are averaged over about 0.1 eV.", "A label such as S1 counts that element's sites, in the structure's order.", "Our list of phases has no other structure of this formula, so none was compared."], "structure": {"cell": {"a": 12.242, "b": 3.327, "c": 10.408, "beta": 118.77}, "sites": [["Pd", "2a", 0, 0, 0], ["Nb", "4i", 0.3124, 0, 0.7025], ["Se", "4i", 0.2287, 0, 0.1321], ["S", "4i", 0.0166, 0, 0.2333], ["S", "4i", 0.3399, 0, 0.4681]], "relaxed_in": "r²SCAN+rVV10", "before_relaxation": {"source": "a calculated one from the Open Quantum Materials Database", "space_group": "C2/m", "cell": {"a": 13.26, "b": 3.323, "c": 10.671, "beta": 121.12}, "sites": [["Pd", "2a", 0, 0, 0], ["Nb", "4i", 0.3182, 0, 0.7057], ["Se", "4i", 0.2182, 0, 0.1306], ["S", "4i", 0.0209, 0, 0.2328], ["S", "4i", 0.3296, 0, 0.4672]]}}, "values": {"formation_energy_eV_per_atom": -0.909, "energy_above_hull_meV_per_atom": 15, "cohesive_energy_eV_per_atom": 4.88, "band_gap_eV": 0.0, "states_at_fermi_level_per_eV_per_atom": 0.14, "unenhanced_sommerfeld_coefficient_mJ_per_K2_per_mol_of_atoms": 0.34, "density_g_per_cm3": 5.17, "volume_Å3_per_atom": 20.64, "magnetic_order": "none", "dimensions_of_bonding": 2, "is_polar": false, "nearest_neighbours_Å": {"Pd–S": 2.34, "Pd–Se": 2.45, "Nb–S": 2.49}, "neighbours": {"Pd": "2 S at 2.34 Å, 2 Se at 2.45 Å and 4 Nb at 3.28 Å [PdS₂Se₂ square, angles 85 to 95°]", "Nb": "5 S (2 at 2.49, 2 at 2.50 and 1 at 2.62 Å), 2 Se at 2.61 Å and 2 Pd at 3.28 Å", "Se": "1 Pd at 2.45 Å and 2 Nb at 2.61 Å", "S1": "1 Pd at 2.34 Å and 2 Nb at 2.50 Å", "S2": "3 Nb (2 at 2.49 and 1 at 2.62 Å)"}, "shortest_distances_of_other_pairs_Å": {"Pd–Pd": 3.33, "Nb–Nb": 3.33}, "lowest_mixture_of_other_formulas": [{"formula": "NbS2", "space_group": "P6_3/mmc", "share_of_atoms": 0.667, "formation_energy_eV_per_atom": -1.225, "structure_is_from": "the Materials Project"}, {"formula": "PdSe2", "space_group": "P-3m1", "share_of_atoms": 0.333, "formation_energy_eV_per_atom": -0.323, "structure_is_by_analogy": true}], "energy_above_that_mixture_meV_per_atom": 15}, "notes_on_the_results": {"notes": ["Through its 2 Se and 2 S, Pd shares edges with 4 Nb. Through its 2 Se and 5 S, Nb shares faces with 2 Nb, and edges with 2 Pd and 2 Nb.", "The strongest bonds, judged by their lengths, form layers, and the shortest contact between those is Se–Se at 3.46 Å.", "The formation energy is relative to fcc Pd (ferromagnetic in r²SCAN+rVV10, unlike the real metal; the moments lower that metal by about 10 meV per Pd atom), bcc Nb, trigonal Se and orthorhombic S₈.", "The PdSe₂ in the mixture lies 9 meV per atom below a measured form, which is in space group Pbca (COD 1539273).", "No lower state came from starting with parallel spins.", "It has no gap, as the valence and conduction bands overlap, by at least 0.23 eV."]}, "run_times": {"relaxation_and_ground_state": ["The learned potential PET-MAD, first guess at the structure, which DFT may not use (9 atoms): 9 s on 4 vCPUs (Intel Xeon).", "r²SCAN+rVV10 single point, 2 runs (9 atoms): 10 s (225 k-points, light settings) and 13 s (54 k-points, spin-polarised) on 4 vCPUs (AMD EPYC).", "r²SCAN+rVV10 single point, 2 runs (9 atoms, 225 k-points, spin-polarised, light settings): 9 s each on 16 vCPUs (AMD EPYC).", "r²SCAN+rVV10 relaxation, 3 runs (9 atoms): from 10 s (225 k-points, 2 steps) to 19 s (225 k-points, 9 steps) on 16 vCPUs (AMD EPYC), summing to 41 s.", "r²SCAN+rVV10 single point with band energies, 3 runs (9 atoms, 240 k-points): from 10 s (bands at 48 k-points) to 25 s (bands at 1,215 k-points) on 16 vCPUs (AMD EPYC), summing to 52 s.", "Together these used 32 vCPU-minutes."]}}